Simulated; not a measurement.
{"formula": "NaPu(HF2)2F2", "space_group": "P2_1/c", "property": "band gap", "method": {"name": "HSE06, without phonons or spin–orbit coupling", "program": "dft", "known_error": "We have no test on such magnets, and in our tests on four magnetic dioxides of actinides HSE06 missed the measured gap by 0.3 eV on average."}, "notes": ["Whether the gap is direct is judged in the zone of the magnetic cell, which is twice as large as the crystal's primitive cell and folds its bands.", "Spin–orbit coupling, which is left out, splits a partly filled f shell, and may change this gap markedly.", "The remaining notes are on the crystal's structure and ground state.", "A partly filled 5f shell has several states in r²SCAN, and a calculation can end in one that is up to 0.1 eV per atom above the lowest, with another gap and another ranking of the magnetic orders.", "r²SCAN puts the filled 5f levels of plutonium too high and the empty ones too low, so the real gap may be much wider than r²SCAN's, as it was by 1.5 to 2 eV in our tests of three dioxides.", "r²SCAN can choose the wrong magnetic order, or give one to a crystal that really has none."], "caution": "The crystal's structure or ground state is in some doubt; see the notes after the results.", "values": {"band_gap_eV": 3.83, "gap_type": "direct", "least_direct_gap_eV": 3.83, "band_gap_with_spin_orbit_eV": null}, "structure": {"cell": {"a": 3.978, "b": 6.844, "c": 9.886, "beta": 107.91}, "sites": [["Na", "2a", 0, 0, 0], ["Pu", "2d", 0.5, 0, 0.5], ["H", "4e", 0.4749, 0.0984, 0.816], ["F", "4e", 0.0248, 0.1742, 0.5533], ["F", "4e", 0.3792, 0.5154, 0.7503], ["F", "4e", 0.3779, 0.1652, 0.9002]], "relaxed_in": "r²SCAN", "starting_structure": "a calculated one from the Alexandria database"}, "ground_state": {"method": "r²SCAN", "program": "dft", "energy_above_hull_meV_per_atom": 70, "band_gap_eV": 1.11, "band_gap_with_spin_orbit_eV": 0.9, "magnetic_order": "antiferromagnetic"}, "notes_on_the_results": {"notes": ["HSE06 with spin–orbit coupling isn't set up here for magnets. The change that the coupling makes in r²SCAN would leave a gap of 3.62 eV, but what it does to this partly filled shell there needn't hold in HSE06.", "The remaining notes are on the crystal's structure and ground state.", "The ground state's moments on plutonium are the spins alone, without the orbital moments that spin–orbit coupling brings. The real moments on plutonium, and their order, may be quite different, or they may vanish.", "The ground state's band edges weren't searched for again with spin–orbit coupling, so its gap with that may be too wide."]}, "run_times": {"this_property": ["HSE06 single point with band energies (40 atoms, 18 k-points, bands at 6 k-points, spin-polarised): 12 min on 16 vCPUs (AMD EPYC).", "HSE06 single point with band energies (40 atoms, 18 k-points, bands at 6 k-points, spin-polarised): 9.3 min on 32 vCPUs (Intel Xeon).", "PBEsol+U single point, 2 runs (40 atoms, 9 k-points, spin-polarised): 18 to 51 s each on 4 vCPUs (Intel Xeon).", "PBEsol+U search for the lowest filling of the orbitals (40 atoms, 9 k-points, spin-polarised, light settings): 3.8 min on 4 vCPUs (Intel Xeon).", "Together these used 8.4 vCPU-hours."]}}